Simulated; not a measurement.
{"fragment": "Si2Cl6", "formula": "Si2Cl6", "covered_by": "Me-amd*, 4 in the cell, or 2.7 a nm²", "abbreviations": {"Me-amd": "N,N'-dimethylacetamidinate, C4H9N2"}, "face": "CoSi₂(111)", "about": "Part of a network of reactions for the thermal atomic layer deposition of CoSi2 on itself. The slab was cut from the crystal at rev-vdW-DF2's lattice (a = 5.349 Å), and is 10.7 Å thick, with its lowest 50% of atoms held and Si outermost. In rev-vdW-DF2 it had the lowest surface energy of 18 endings of 9 low-index faces that aren't polar, each in its smallest cell, at chemical potentials midway between those of the film's equilibria with its two neighbouring solids. In rev-vdW-DF2's tests of this slab with Cl, CO and an adatom, a finer k-mesh than the energies' moved an energy of adsorption by up to 0.02 eV (1.6%), a wider cell (where the site was the same) by 0.01 eV (1.2%), and more held layers by 0.09 eV (7.5%), where the percentages are of those energies' mean size.", "method": "Plane-wave PAW DFT in our DFT code. rev-vdW-DF2 made the structures and vibrations, from starts that learned potentials proposed, and r²SCAN+rVV10, optB88-vdW and RPBE are single points on those structures. optB88-vdW is close kin to rev-vdW-DF2, so their agreement shows little. RPBE has no dispersion, so it binds large fragments too weakly, to the slab and to each other. A star marks what is adsorbed. Energies are electronic, with no zero-point energy unless they say so. PET-MAD ran with D3 dispersion. The slab is Co48Si96, with its lowest 72 atoms held, in a cell of 1.49 nm² by 32.5 Å, with a dipole correction. Its k-mesh is 2×2 shifted for structures and 3×3 shifted for energies, which are extrapolated from a Gaussian smearing of 0.2 eV. Each energy had a search for lower electronic states. rev-vdW-DF2's also tested for a magnet, and the other methods have spin only where it found one. In a bond or a structure the slab's atoms are marked (s) and the layer's (l), and z is from the slab's highest atom under the layer alone. Atoms count as bonded within 1.22 times the sum of their covalent radii plus 0.1 Å, and hollows of different stacking aren't told apart. Wavenumbers are with the slab held still, so by the reduced mass the stretch of a bond to one of its atoms is too low, by up to about half where that atom is much the lighter. The layer is held still too, so the stretch of a heavy atom's bond to one of its light atoms can be several times too low. The layer's copies are spectators, and whatever the equation names is added to them. Every structure has that same count, which stay whole on the slab but are arranged anew, and its energy is taken against the layer alone, as its own search arranged it, which needn't be the lowest way. What is added can squeeze the spectators into the rest of a small cell, which can cost more than on a wide face at this coverage. Only a metal atom that is added, bare or in a complex, may bond to spectators, and not if one of its ligands is their like. Any other bond to one counts as another species, and so as another step. Whether such a layer would form, or last at a process's temperature, isn't tested here.", "the_layer_alone_in_rev-vdW-DF2": {"copies_by_their_bonds": {"N to 1 Co; N to 1 Si": 3, "N to 1 Co and 1 Si; N to 1 Si": 1}}, "known_errors": ["Against 9 binding energies of H, O and small molecules on Ru, Rh and Ir, derived from measurements, the mean absolute error was 0.33 eV (29% of the mean size) in rev-vdW-DF2, 0.49 (43%) in r²SCAN+rVV10, 0.33 (29%) in optB88-vdW and 0.29 (25%) in RPBE. In rev-vdW-DF2, all of them were too strong. RPBE's error is mostly that of NH₃ and two alkanes, which it binds too weakly or not at all. In rev-vdW-DF2, 7 differences between them of over 0.2 eV (0.61 on average) were 25% off, and 100% had the right sign. So rev-vdW-DF2 missed our pass mark (0.2 eV and 25%, with differences under 50% off and 85% right in sign). Trends between faces are barely tested. No measured case had a halogen, a precursor or a large ligand, or was on Mo or a compound.", "That check is of clean faces. Among spectators only two values were checked, water's binding among O on Ru and CO's barrier to burning among O on Rh (with 0.44 of a layer, against the measured 0.5), and the mean absolute error was 0.18 eV (20% of the mean size) in rev-vdW-DF2, 0.33 (37%) in r²SCAN+rVV10, 0.18 (21%) in optB88-vdW and 0.27 (30%) in RPBE. These are too few for a pass.", "A lower arrangement may exist. A fragment that is no step's reactant has seldom had such a start.", "Of 161 random states and tops on covered faces, a search twice as long from another seed found one lower by over 0.1 eV for 29 (18%), by 1.12 eV at most, and only a higher one for 25. It found one for 1 of the 2 that had none.", "In 14 random cases with no spin in the narrower cells, VASP's r²SCAN+rVV10 gave the saddles' heights over their two ends within 0.008 eV of this program's on average (1.0% of their mean size), and 0.04 eV at worst."], "search": "The learned potential PET-MAD relaxed 56 starts, and then 48 changes to the lowest. The starts brought the free molecule down onto the layer or into a hole in it, or took its poses from the clean face, so a lower form may lie behind a barrier. Another learned potential relaxed the lowest again. DFT relaxed 4 of the proposed structures.", "reaction": "Si2Cl6(g) → Si2Cl6*", "its_energy_eV": {"covered": {"rev-vdW-DF2": -0.56, "r²SCAN+rVV10": -0.62, "optB88-vdW": -0.79, "RPBE": 0.73, "range": "1.52 eV, 225% of their mean size (0.23 eV without RPBE)", "signs": "differ, but only by RPBE's"}, "clean": {"rev-vdW-DF2": -0.49, "r²SCAN+rVV10": -0.51, "optB88-vdW": -0.65, "RPBE": 0.37}}, "rise_from_the_clean_face_eV": {"rev-vdW-DF2": -0.07, "r²SCAN+rVV10": -0.11, "optB88-vdW": -0.14, "RPBE": 0.35, "range": "0.49 eV, 293% of their mean size (0.07 eV without RPBE)", "signs": "differ, but only by RPBE's"}, "in_rev-vdW-DF2": {"bonded": "it lies clear of the slab", "bonded_on_the_clean_face": "no bond to the slab", "bonds_to_the_slab_Å": "none, and the nearest contact is 3.80 Å", "own_bonds_Å": {"Cl1–Si2": 2.05, "Si2–Cl3": 2.06, "Si2–Cl4": 2.06, "Si2–Si5": 2.34, "Si5–Cl6": 2.06, "Si5–Cl7": 2.05, "Si5–Cl8": 2.06}, "bader_charge_e": -0.08, "bader_charges_e": {"Cl1": -0.71, "Si2": 2.15, "Cl3": -0.72, "Cl4": -0.72, "Si5": 2.09, "Cl6": -0.72, "Cl7": -0.72, "Cl8": -0.72}, "work_function_eV": {"the_layer_alone": 2.35, "with_it": 2.63}, "wavenumbers_cm-1": "13 26 30 32 37 45 54 67 78 103 114 127 152 159 162 164 207 275 416 542 550 557 569 572", "to_the_nearest_spectators_Å": ["Cl6–H(l) 2.76", "Cl1–H(l) 2.94", "Cl1–H(l) 3.11"], "structure_Å": "Cl1 0.00 0.00 3.44; Si2 -0.03 -0.05 5.49; Cl3 -1.36 1.35 6.22; Cl4 -0.55 -1.92 6.18; Si5 2.09 0.37 6.41; Cl6 3.34 -1.17 5.85; Cl7 1.96 0.40 8.46; Cl8 2.86 2.16 5.76; H(l) 5.05 0.21 4.18; H(l) 1.53 -2.51 3.41; H(l) -0.95 2.96 3.43"}, "notes": ["Some of the clean face's values are from a cell of another width."], "run_times": ["a search for a fragment's layers with the learned potential PET-MAD (249 atoms): 7,604 s on 16 vCPUs (AMD EPYC).", "anneals by molecular dynamics, and relaxations with a learned potential, and not DFT (204 atoms): 134 s on one shared H100.", "relaxations with a learned potential, and not DFT, 2 runs (204 to 212 atoms): 2 s each on one shared H100.", "rev-vdW-DF2 relaxation of a slab in our DFT code, 8 runs (204 to 212 atoms): 276 to 1,401 s each on 16 vCPUs (AMD EPYC, Intel Xeon).", "rev-vdW-DF2 single point on a slab in our DFT code, with a search for lower electronic states, 3 runs (204 to 212 atoms): 366 to 515 s each on 32 vCPUs (AMD EPYC, Intel Xeon).", "a search for a fragment's poses with the learned potential PET-MAD (152 atoms): 1,192 s on 16 vCPUs (Intel Xeon).", "a search for a fragment's poses among spectators with the learned potential PET-MAD (212 atoms): 1,426 s on 16 vCPUs (Intel Xeon).", "r²SCAN+rVV10 single point on a slab in our DFT code, with a search for lower electronic states, 2 runs (204 to 212 atoms): 284 to 314 s each on 32 vCPUs (AMD EPYC, Intel Xeon).", "optB88-vdW single point on a slab in our DFT code, with a search for lower electronic states, 2 runs (204 to 212 atoms): 77 to 161 s each on 32 vCPUs (AMD EPYC, Intel Xeon).", "RPBE single point on a slab in our DFT code, with a search for lower electronic states, 2 runs (204 to 212 atoms): 67 to 120 s each on 32 vCPUs (AMD EPYC, Intel Xeon).", "rev-vdW-DF2 single point on a slab in our DFT code, with a search for lower electronic states (204 atoms): 53 s on 16 vCPUs (AMD EPYC).", "rev-vdW-DF2 force constants of an adsorbate by finite differences in our DFT code, 2 runs (212 atoms): 2,303 to 2,345 s each on 16 vCPUs (Intel Xeon)."]}